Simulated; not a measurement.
{"capacitor": "A film of wurtzite GaN (0001), 8 cation planes thick, at the polar bulk's lattice, between N-ended WN(0001) electrodes", "model": "It's a periodic stack at 0 K, which starts as one domain with abrupt, coherent interfaces, though the search may move their outermost anions. One slab of the electrode joins the film's top to the next image's bottom, which shorts the capacitor. The cell's area is 26.3 Å², each plane has 3 of the film's cations, and the electrodes are strained onto it. Unless a change is named, the film starts stoichiometric, in whole bilayers. Polarisation is counted from the flat, layered form's, so it points to the metal-polar face.", "method": "Plane-wave PAW DFT in VASP 6.6.1 at 520 eV, with 6 irreducible k-points, Gaussian smearing of 0.15 eV and no spin. For each face the learned potential PET-MAD proposed structures, from a basin-hopping search of the registry and the outermost atoms' places, at one orientation of the electrode. Where it found several low ones, they were ranked by three DFT steps each, in a film of 6 cation planes whose middle was held as in the bulk. The whole stack's atoms and its third cell vector were then relaxed in r²SCAN+rVV10, with PET-MAD proposing the steps. Every other method is a single point on that structure. A barrier is the distance from the Fermi level to the film's band edge, extrapolated to its outermost cations along the straight line of the electrostatic potential at its middle's atoms, whose slope is the field. In a polar (001) fluorite that line is fitted with a tail from each face, which falls to 31% a plane, so its field is the one that the middle would have without the faces' distortions. r²SCAN+rVV10's edges are those of a crystal that repeats the film's middle, on a Γ-centred mesh and without spin–orbit coupling. Each other method's edges are those, moved by its difference from r²SCAN+rVV10 in the bulk. r²SCAN+rVV10, PBEsol, LDA and RPBE, whose gaps are too small, are each self-consistent in the whole stack. The values with HSE06's edges keep r²SCAN+rVV10's potential and Fermi level in the stack. The polarisation is the Berry phase of the crystal that repeats the middle, and the displacement field adds the electrons' response to the film's field, by PBEsol's optical permittivity. A layer's offset is null where it lacks a fifth or more of the bulk's anions. A contact is a pair within 1.2 times the sum of its covalent radii, and isn't a bond where anions lie between two metals.", "known_errors": "These ideal interfaces miss our marks against measured ones, which are rough, oxidised and full of defects. Our 52 barriers with HSE06's edges are a mean of 0.6 eV (28%) off, counting three that we couldn't calculate as wholly wrong, and their changes between electrodes 0.47 eV (94%), with 71% of signs right. In GaN the Fermi level always came out too near the valence band, by up to 1.2 eV. In our own tests, HSE06 in the whole stack differed from its edges alone by a mean of 0.15 eV, and by up to 0.7 (25%). An electrode twice as thick moved two stacks' barriers by up to 0.07 eV (3%), and Quantum ESPRESSO matched VASP's PBEsol barriers to a mean of 0.01 eV (under 1%). The barriers' changes on switching also miss our mark. Eight are a mean of 0.7 eV (130%) from measured ones, which is worse than guessing no change. SrRuO₃'s screening length on BaTiO₃ is 2.1 and 3.4 times two measured ones. An electrode twice as thick moved two stacks' changes by 0.05 eV (14 and 10%). Faces of nearly the same energy can have very different barriers, and the search can miss a lower one. Between HfO₂, Hf₀.₅Zr₀.₅O₂ and ZrO₂ on one electrode, beyond the usual shift between those films, 30% of the barriers differed by over 0.25 eV (14% of their mean), and the worst by 2.5 eV, which can reverse the change on switching. So such a difference may come from the face that was found, and not from the film or electrode.", "numerical_checks": "The relaxation took 11 DFT points, and left a largest force of 0.035 eV/Å. A single point with spin ended with no moment over 0.05 µB. A finer k-mesh moves PBEsol's barriers by up to 0.015 eV (0.8% of its gap), and the voltage across the film from 0.059 to 0.086 V (by 46%).", "doubts": ["Some of these results are doubtful; see the notes after them."], "the_film's_bulk": {"lattice": "stress-free", "atoms_in_its_cell": 4, "that_cell's_r²SCAN+rVV10_edges_A": [3.181, 3.181, 5.181], "angles_deg": [90.0, 90.0, 120.0], "gaps_eV": {"r²SCAN+rVV10": 2.32, "PBEsol": 1.91, "LDA": 1.96, "RPBE": 2.01, "TASK": 3.0, "HSE06": 3.25}, "the_polar_phase's_r²SCAN+rVV10_polarisation_across_the_film_uC_per_cm2": 133.9, "its_PBEsol_optical_permittivity": 5.9}, "the_electrodes": {"crystal": "NiAs-type WN", "face": "N-ended WN(0001)", "r²SCAN+rVV10_bulk_a_b_c_A": [2.826, 2.826, 5.783], "principal_strains_to_fit_the_film_percent": [-2.5, -2.5], "atomic_planes": 7, "atoms_in_its_first_plane": {"N": 4}}, "on_switching": {"about": "The downward state is the upward one inverted. Each polarity has its own lowest interfaces, so these include any change in their bonding or registry, which a real electrode may not follow. The effective screening length is ε₀ times the barrier's change over the displacement field's, and is negative where that bonding outweighs the imperfect screening.", "either_electrode": {"electron_barrier_with_the_polarisation_pointing_away_less_towards_it_eV": {"r²SCAN+rVV10": -0.08, "PBEsol": -0.06, "LDA": -0.06, "RPBE": -0.05, "the_methods_agree_in_sign": "yes", "PBEsol_on_a_finer_k-mesh": -0.09}, "r²SCAN+rVV10_effective_screening_length_A": -0.003}}, "polarised_upwards": {"outcome": "It stays polar, with 100% of the bulk's polarisation across its middle.", "between_the_outermost_cation_planes_A": 18.15, "barriers_at_the_bottom_and_top_eV": {"HSE06's edges on r²SCAN+rVV10's line-up": {"for_electrons": [1.95, 2.03], "for_holes": [1.32, 1.24]}, "r²SCAN+rVV10": {"for_electrons": [1.58, 1.65], "for_holes": [0.75, 0.68]}, "PBEsol": {"for_electrons": [1.25, 1.31], "for_holes": [0.67, 0.61]}, "LDA": {"for_electrons": [1.31, 1.37], "for_holes": [0.67, 0.61]}, "RPBE": {"for_electrons": [1.33, 1.39], "for_holes": [0.69, 0.64]}, "PBEsol_on_a_finer_k-mesh": {"for_electrons": [1.23, 1.32], "for_holes": [0.69, 0.6]}}, "upward_field_in_the_film_MV_per_cm": {"r²SCAN+rVV10": 0.4, "PBEsol": 0.3, "LDA": 0.4, "RPBE": 0.3}, "r²SCAN+rVV10_in_the_middle": {"upward_polarisation_of_its_structure_at_no_field_uC_per_cm2": 134.1, "upward_displacement_field_uC_per_cm2": 134.3, "strain_across_the_film_percent": -0.2}, "r²SCAN+rVV10_cation_planes_from_the_bottom": {"height_A": [0.0, 2.61, 5.2, 7.78, 10.37, 12.95, 15.54, 18.15], "cations'_offset_above_their_layer's_anions_A": [0.65, 0.63, 0.64, 0.64, 0.64, 0.64, 0.64, 0.66], "that_offset_in_the_bulk_A": [0.64, 0.64, 0.64, 0.64, 0.64, 0.64, 0.64, 0.64], "states_at_the_Fermi_level_per_eV_and_cation": [0.016, 0.0026, 0.00064, 0.00029, 0.00052, 0.0016, 0.005, 0.0086], "cations'_mean_Bader_charge_e": [1.59, 1.61, 1.62, 1.62, 1.62, 1.62, 1.62, 1.68]}, "r²SCAN+rVV10_interfaces": {"bottom": {"outermost_cations_to_the_electrode's_first_plane_A": 3.28, "that_plane's_buckling_A": 0.33, "outermost_non-metals'_heights_beyond_those_cations_A": {"N": [0.55, 0.68, 0.73]}, "contacts_from_the_film_to_the_electrode": [{"pair": "N–W", "per_nm2": 7.6, "shortest_and_mean_A": [2.07, 2.07]}, {"pair": "Ga–W", "per_nm2": 11.4, "shortest_and_mean_A": [2.62, 3.07]}], "Bader_charge_of_the_electrode's_nearer_half_e_per_nm2": 2.83, "outermost_non-metals'_mean_Bader_charges_e": {"N": -1.51}, "search": "PET-MAD relaxed 192 structures, and DFT tried 2. In J/m² over the chosen one they had 0.00, 0.00 in r²SCAN+rVV10, roughly, and 0.00, 0.08 on PET-MAD."}, "top": {"outermost_cations_to_the_electrode's_first_plane_A": 1.86, "that_plane's_buckling_A": 0.01, "outermost_non-metals'_heights_beyond_those_cations_A": {"N": [-0.66, -0.66, -0.66]}, "contacts_from_the_film_to_the_electrode": [{"pair": "Ga–N", "per_nm2": 11.4, "shortest_and_mean_A": [2.03, 2.04]}, {"pair": "Ga–W", "per_nm2": 11.4, "shortest_and_mean_A": [3.26, 3.27]}], "Bader_charge_of_the_electrode's_nearer_half_e_per_nm2": -5.07, "outermost_non-metals'_mean_Bader_charges_e": {"N": -1.57}, "search": "PET-MAD relaxed 192 structures, and DFT tried 2. In J/m² over the chosen one they had 0.00, 0.00 in r²SCAN+rVV10, roughly, and 0.00, 0.03 on PET-MAD."}}, "r²SCAN+rVV10_structure": {"formula": "N40Ga24W12", "cell_A": [[0.0, 5.51, 0.0], [-4.772, 2.755, 0.0], [1.883, -1.699, 31.552]], "atoms_x_y_z_A": "N -3.51 3.47 -6.08; N -1.07 2.08 -5.90; N -1.08 4.88 -5.90; N -3.45 6.24 -5.84; W -4.18 4.83 -4.47; W -1.83 6.24 -4.47; W -4.19 7.64 -4.46; N -3.19 3.48 -3.49; N -3.37 6.24 -3.26; N -0.94 2.08 -3.20; N -0.95 4.91 -3.16; W -1.55 3.48 -2.18; N -3.03 3.61 -0.73; N -0.13 3.61 -0.68; N -1.59 0.95 -0.55; Ga -3.18 5.52 -0.15; Ga -4.76 2.76 -0.14; Ga -1.58 2.62 0.29; N -4.73 8.23 1.89; N -3.18 5.47 1.89; N -1.57 2.74 2.14; Ga -1.57 6.34 2.59; Ga -4.71 6.43 2.61; Ga -3.20 3.68 2.62; N -1.56 6.38 4.54; N -4.73 6.41 4.56; N -3.17 3.65 4.57; Ga -1.56 2.72 5.16; Ga -4.74 8.24 5.21; Ga -3.15 5.48 5.21; N -1.56 2.72 7.13; N -4.74 8.24 7.16; N -3.15 5.48 7.16; Ga -3.14 3.64 7.78; Ga -4.74 6.40 7.78; Ga -1.56 6.40 7.79; N -1.56 6.41 9.73; N -3.15 3.65 9.73; N -4.75 6.40 9.73; Ga -4.74 8.24 10.37; Ga -1.56 2.73 10.37; Ga -3.15 5.49 10.37; N -4.75 8.24 12.32; N -1.57 2.73 12.32; N -3.16 5.49 12.32; Ga -1.56 6.41 12.95; Ga -3.16 3.65 12.95; Ga -4.75 6.41 12.95; N -1.57 6.40 14.90; N -3.17 3.65 14.90; N -4.76 6.40 14.90; Ga -4.75 8.23 15.54; Ga -1.58 2.72 15.54; Ga -3.17 5.49 15.54; N -4.74 8.22 17.49; N -1.60 2.71 17.49; N -3.17 5.50 17.49; Ga -1.56 6.38 18.15; Ga -3.18 3.66 18.15; Ga -0.01 3.62 18.16; N -0.87 5.94 20.01; N -0.76 3.19 20.01; N -3.21 4.48 20.01; N -3.20 7.29 20.02; W -2.39 3.15 21.27; W -0.02 4.56 21.28; W -2.43 5.91 21.28; W -0.03 1.78 21.29; N -3.22 4.52 22.66; N -0.83 5.93 22.69; N -0.81 3.16 22.69; N -3.19 7.29 22.72; W -2.41 5.84 24.16; W -2.40 3.23 24.16; W -4.76 7.30 24.19; W -4.71 4.53 24.32"}}, "notes_on_the_results": {"doubts": ["In this stack, the bottom electrode's plane 2, counted from the film, rearranged, with atoms 1.0 Å (rms) from its crystal's sites.", "In this stack, the top electrode's plane 1, counted from the film, slid over the next by 1.6 Å, out of its crystal's stacking."]}, "run_times": ["r²SCAN+rVV10 relaxation of the film's bulk crystal in VASP (4 atoms): 376 s on 32 vCPUs (AMD EPYC).", "r²SCAN+rVV10, PBEsol, LDA, RPBE, TASK band edges of the film's bulk crystal in VASP (4 atoms): 32 s on 32 vCPUs (AMD EPYC).", "HSE06 band edges of the film's bulk crystal in VASP (4 atoms): 191 s on 32 vCPUs (AMD EPYC).", "r²SCAN+rVV10 Berry phases and PBEsol optical permittivity of the film's bulk crystal in VASP (4 atoms): 230 s on 32 vCPUs (AMD EPYC).", "r²SCAN+rVV10 relaxation of an electrode's bulk crystal in VASP (4 atoms): 289 s on 16 vCPUs (Intel Xeon).", "search for an interface's structure with the learned potential PET-MAD, 2 runs (52 atoms): 215 to 265 s each on 32 vCPUs (AMD EPYC, Intel Xeon).", "first relaxation of a capacitor with the learned potential PET-MAD, 4 runs (64 to 76 atoms): 12 to 18 s each on 8 vCPUs (AMD EPYC).", "r²SCAN+rVV10 relaxation of a capacitor in VASP, with steps from PET-MAD, 4 runs (64 to 76 atoms): 1,086 to 2,540 s each on 32 vCPUs (AMD EPYC, Intel Xeon).", "r²SCAN+rVV10 single point of a capacitor in VASP, with Bader charges by critic2 (76 atoms): 488 s on 32 vCPUs (AMD EPYC).", "PBEsol, LDA, RPBE single points of a capacitor in VASP (76 atoms): 463 s on 32 vCPUs (AMD EPYC).", "PBEsol single point of a capacitor in VASP (76 atoms): 429 s on 32 vCPUs (Intel Xeon).", "r²SCAN+rVV10 single point of a capacitor with spin in VASP (76 atoms): 872 s on 32 vCPUs (AMD EPYC).", "single points of a capacitor in VASP, with no result: 907 s on 32 vCPUs (AMD EPYC).", "r²SCAN+rVV10 band edges and Berry phase of a crystal that repeats the film's middle in VASP (4 atoms): 43 s on 32 vCPUs (AMD EPYC)."]}